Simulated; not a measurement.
{"material": "amorphous Ga₀.₇Ti₀.₃O₁.₆₅ on GaN", "family": "amorphous insulators on GaN and silicon carbide", "design": {"channel": "GaN", "host": "Ga", "guest": "Ti", "share": 0.3, "nitrogen": 0}, "what": "one periodic stack of amorphous Ga₀.₇Ti₀.₃O₁.₆₅ and GaN(0001), with two interfaces", "formula": "Ga152Ti14H18N120O85", "method": "Quenched from the melt with the learned potential PET-MAD, and partly relaxed in r²SCAN with the channel's inner planes held. The barriers use this stack's line-up, HSE06 edges for the channel, and dielectric-dependent PBE0 edges for the vibrating glass. The channel is two mirrored halves, whose backs are capped with hydrogen and face each other across a gap.", "check_against_measurements": {"summary": "Barriers for holes were compared with 18 photoemission values from three groups, mostly of simple oxides on GaN. A change of insulator within one group's values was 0.63 eV off, against 1.03 eV for predicting no change, but among the metal oxides alone it was hardly better than predicting no change. Barriers for electrons failed the same check (1.6 eV off, no better than no change), and oxynitrides, the interface's own dipole and the other properties are unchecked.", "properties": {"barrier for holes": {"bar": "missed, with an error in a change of 0.63 eV, where 0.5 was allowed and predicting no change gives 1.03", "least_change_taken_as_resolved": "0.65 eV"}}, "failed": {"barrier for electrons": "an error in a change of 1.63 eV, against a bar of 0.50 and 1.60 for predicting no change"}}, "known_limit": "Against 12 measured cases on GaN and SiC, ten of this method's conduction edges were within about 0.8 eV, as often high as low. MgO's was about 3 eV too low, and that of an oxide of Al and Ti 1.5 eV too high. So a change in the barrier for electrons between insulators was no better than predicting none.", "caveats": ["By our own rule, a cell is partly crystallised if its cations' strongest Bragg peak is over half a perfect crystal's. Glassy ones have 0.15 to 0.4 of it, and some lie between.", "The hybrid's gaps of these glasses can miss those of real films by about 2 eV either way. Silica's is 9.9 eV against a measured 8.9 (Afanas'ev and Stesmans, 2000), and MgO's barriers on GaN are 2.3 eV for holes and 0.1 for electrons, against a measured 1.2 and 2.8 (Supardan and colleagues, 2019)."], "against_photoemission": "This very pair wasn't compared. In the check's Ga₂O₃ on GaN, the insulator's conduction edge over the channel's valence edge is 0.38 eV below one group's measured value, and the barrier for holes is within 0.1 eV of one group's measured value. This design may miss by another amount.", "quench_ps": 14.4, "partly_crystallised": false, "strongest_bragg_peak_of_the_cations": 0.237, "barriers_ev": {"electrons": 1.365, "holes": 0.706}, "r2scan_gap_at_one_k_point_ev": 2.126, "largest_force_left_ev_angstrom": 0.045, "structure_from_learned_potential": {"lattice_angstrom": [[9.567, 5.524, 0.0], [-9.567, 5.524, 0.0], [0.0, 0.0, 46.137]], "sites_fractional": [["Ga", 0.9951, 0.4914, 0.6096], ["Ga", 0.1739, 0.8329, 0.6072], ["Ga", 0.0023, 0.9952, 0.6091], ["Ga", 0.1628, 0.33, 0.6083], ["Ga", 0.331, 0.6606, 0.6066], ["Ga", 0.3347, 0.1676, 0.6063], ["Ga", 0.5028, 0.5029, 0.6104], ["Ga", 0.6698, 0.8306, 0.6045], ["Ga", 0.5007, 0.9969, 0.6075], ["Ga", 0.661, 0.3279, 0.6087], ["Ga", 0.8364, 0.6625, 0.6086], ["Ga", 0.8346, 0.1619, 0.6069], ["N", 0.1623, 0.6595, 0.5948], ["N", 0.3382, 0.0018, 0.593], ["N", 0.1646, 0.1646, 0.5946], ["N", 0.3341, 0.4951, 0.5949], ["N", 0.4985, 0.8282, 0.5934], ["N", 0.4997, 0.3369, 0.5944], ["N", 0.669, 0.6615, 0.5944], ["N", 0.839, 0.9983, 0.5931], ["N", 0.6673, 0.1641, 0.5946], ["N", 0.8309, 0.4943, 0.5948], ["N", 0.0032, 0.8289, 0.5945], ["N", 0.9984, 0.3299, 0.5937], ["Ga", 0.1652, 0.6652, 0.5521], ["Ga", 0.3341, 0.0003, 0.5512], ["Ga", 0.1658, 0.1663, 0.5521], ["Ga", 0.3339, 0.4989, 0.5521], ["Ga", 0.4995, 0.8329, 0.5513], ["Ga", 0.5003, 0.3345, 0.5521], ["Ga", 0.6668, 0.6647, 0.5518], ["Ga", 0.8352, 0.0006, 0.5513], ["Ga", 0.6668, 0.1667, 0.552], ["Ga", 0.8332, 0.4992, 0.5524], ["Ga", 0.0002, 0.8328, 0.5521], ["Ga", 1.0, 0.3334, 0.5517], ["N", 0.0, 0.5, 0.538], ["N", 0.1667, 0.8333, 0.538], ["N", 0.0, 0.0, 0.538], ["N", 0.1667, 0.3333, 0.538], ["N", 0.3333, 0.6667, 0.538], ["N", 0.3333, 0.1667, 0.538], ["N", 0.5, 0.5, 0.538], ["N", 0.6667, 0.8333, 0.538], ["N", 0.5, 0.0, 0.538], ["N", 0.6667, 0.3333, 0.538], ["N", 0.8333, 0.6667, 0.538], ["N", 0.8333, 0.1667, 0.538], ["Ga", 0.0, 0.5, 0.4955], ["Ga", 0.1667, 0.8333, 0.4955], ["Ga", 0.0, 0.0, 0.4955], ["Ga", 0.1667, 0.3333, 0.4955], ["Ga", 0.3333, 0.6667, 0.4955], ["Ga", 0.3333, 0.1667, 0.4955], ["Ga", 0.5, 0.5, 0.4955], ["Ga", 0.6667, 0.8333, 0.4955], ["Ga", 0.5, 0.0, 0.4955], ["Ga", 0.6667, 0.3333, 0.4955], ["Ga", 0.8333, 0.6667, 0.4955], ["Ga", 0.8333, 0.1667, 0.4955], ["N", 0.1667, 0.6667, 0.4817], ["N", 0.3333, 1.0, 0.4817], ["N", 0.1667, 0.1667, 0.4817], ["N", 0.3333, 0.5, 0.4817], ["N", 0.5, 0.8333, 0.4817], ["N", 0.5, 0.3333, 0.4817], ["N", 0.6667, 0.6667, 0.4817], ["N", 0.8333, 1.0, 0.4817], ["N", 0.6667, 0.1667, 0.4817], ["N", 0.8333, 0.5, 0.4817], ["N", 0.0, 0.8333, 0.4817], ["N", 1.0, 0.3333, 0.4817], ["Ga", 0.1667, 0.6667, 0.4393], ["Ga", 0.3333, 1.0, 0.4393], ["Ga", 0.1667, 0.1667, 0.4393], ["Ga", 0.3333, 0.5, 0.4393], ["Ga", 0.5, 0.8333, 0.4393], ["Ga", 0.5, 0.3333, 0.4393], ["Ga", 0.6667, 0.6667, 0.4393], ["Ga", 0.8333, 1.0, 0.4393], ["Ga", 0.6667, 0.1667, 0.4393], ["Ga", 0.8333, 0.5, 0.4393], ["Ga", 0.0, 0.8333, 0.4393], ["Ga", 1.0, 0.3333, 0.4393], ["N", 0.0, 0.5, 0.4254], ["N", 0.1667, 0.8333, 0.4254], ["N", 0.0, 0.0, 0.4254], ["N", 0.1667, 0.3333, 0.4254], ["N", 0.3333, 0.6667, 0.4254], ["N", 0.3333, 0.1667, 0.4254], ["N", 0.5, 0.5, 0.4254], ["N", 0.6667, 0.8333, 0.4254], ["N", 0.5, 0.0, 0.4254], ["N", 0.6667, 0.3333, 0.4254], ["N", 0.8333, 0.6667, 0.4254], ["N", 0.8333, 0.1667, 0.4254], ["Ga", 0.0, 0.5, 0.383], ["Ga", 0.1667, 0.8333, 0.383], ["Ga", 0.0, 0.0, 0.383], ["Ga", 0.1667, 0.3333, 0.383], ["Ga", 0.3333, 0.6667, 0.383], ["Ga", 0.3333, 0.1667, 0.383], ["Ga", 0.5, 0.5, 0.383], ["Ga", 0.6667, 0.8333, 0.383], ["Ga", 0.5, 0.0, 0.383], ["Ga", 0.6667, 0.3333, 0.383], ["Ga", 0.8333, 0.6667, 0.383], ["Ga", 0.8333, 0.1667, 0.383], ["N", 0.1667, 0.6667, 0.3691], ["N", 0.3333, 1.0, 0.3691], ["N", 0.1667, 0.1667, 0.3691], ["N", 0.3333, 0.5, 0.3691], ["N", 0.5, 0.8333, 0.3691], ["N", 0.5, 0.3333, 0.3691], ["N", 0.6667, 0.6667, 0.3691], ["N", 0.8333, 1.0, 0.3691], ["N", 0.6667, 0.1667, 0.3691], ["N", 0.8333, 0.5, 0.3691], ["N", 0.0, 0.8333, 0.3691], ["N", 1.0, 0.3333, 0.3691], ["H", 0.3333, 1.0, 0.347], ["H", 0.1667, 0.1667, 0.347], ["H", 0.3333, 0.5, 0.347], ["H", 0.5, 0.8333, 0.347], ["H", 0.6667, 0.6667, 0.347], ["H", 0.6667, 0.1667, 0.347], ["H", 0.8333, 0.5, 0.347], ["H", 0.0, 0.8333, 0.347], ["H", 1.0, 0.3333, 0.347], ["Ga", 0.9982, 0.4978, 0.0004], ["Ga", 0.1695, 0.8348, 0.9999], ["Ga", 0.0049, 0.0009, 0.0011], ["Ga", 0.166, 0.328, 0.9994], ["Ga", 0.3349, 0.6688, 0.9993], ["Ga", 0.3365, 0.1698, 0.0005], ["Ga", 0.4996, 0.5011, 0.0001], ["Ga", 0.6673, 0.8326, 0.0008], ["Ga", 0.4983, 0.999, 0.0012], ["Ga", 0.6663, 0.3393, 0.9981], ["Ga", 0.8369, 0.6696, 0.0004], ["Ga", 0.832, 0.1662, 0.0028], ["N", 0.1665, 0.665, 0.0129], ["N", 0.3336, 0.0017, 0.0141], ["N", 0.1697, 0.1675, 0.0149], ["N", 0.3307, 0.4994, 0.0128], ["N", 0.5006, 0.8323, 0.0148], ["N", 0.5019, 0.337, 0.014], ["N", 0.6678, 0.6665, 0.0135], ["N", 0.8348, 0.9987, 0.014], ["N", 0.6649, 0.1709, 0.0134], ["N", 0.8339, 0.5005, 0.0138], ["N", 0.0033, 0.8334, 0.0147], ["N", 0.0015, 0.3334, 0.014], ["Ga", 0.1669, 0.6666, 0.0559], ["Ga", 0.3331, 0.0003, 0.0564], ["Ga", 0.1673, 0.1671, 0.0566], ["Ga", 0.3328, 0.4999, 0.0557], ["Ga", 0.5, 0.8329, 0.0566], ["Ga", 0.5007, 0.3339, 0.0562], ["Ga", 0.667, 0.6665, 0.0562], ["Ga", 0.8337, 0.9992, 0.0566], ["Ga", 0.6659, 0.1678, 0.0561], ["Ga", 0.833, 0.4996, 0.0561], ["Ga", 0.0007, 0.8332, 0.0565], ["Ga", 0.001, 0.3339, 0.0564], ["N", 0.0, 0.5, 0.0702], ["N", 0.1667, 0.8333, 0.0702], ["N", 0.0, 0.0, 0.0702], ["N", 0.1667, 0.3333, 0.0702], ["N", 0.3333, 0.6667, 0.0702], ["N", 0.3333, 0.1667, 0.0702], ["N", 0.5, 0.5, 0.0702], ["N", 0.6667, 0.8333, 0.0702], ["N", 0.5, 0.0, 0.0702], ["N", 0.6667, 0.3333, 0.0702], ["N", 0.8333, 0.6667, 0.0702], ["N", 0.8333, 0.1667, 0.0702], ["Ga", 0.0, 0.5, 0.1126], ["Ga", 0.1667, 0.8333, 0.1126], ["Ga", 0.0, 0.0, 0.1126], ["Ga", 0.1667, 0.3333, 0.1126], ["Ga", 0.3333, 0.6667, 0.1126], ["Ga", 0.3333, 0.1667, 0.1126], ["Ga", 0.5, 0.5, 0.1126], ["Ga", 0.6667, 0.8333, 0.1126], ["Ga", 0.5, 0.0, 0.1126], ["Ga", 0.6667, 0.3333, 0.1126], ["Ga", 0.8333, 0.6667, 0.1126], ["Ga", 0.8333, 0.1667, 0.1126], ["N", 0.1667, 0.6667, 0.1265], ["N", 0.3333, 1.0, 0.1265], ["N", 0.1667, 0.1667, 0.1265], ["N", 0.3333, 0.5, 0.1265], ["N", 0.5, 0.8333, 0.1265], ["N", 0.5, 0.3333, 0.1265], ["N", 0.6667, 0.6667, 0.1265], ["N", 0.8333, 1.0, 0.1265], ["N", 0.6667, 0.1667, 0.1265], ["N", 0.8333, 0.5, 0.1265], ["N", 0.0, 0.8333, 0.1265], ["N", 1.0, 0.3333, 0.1265], ["Ga", 0.1667, 0.6667, 0.1689], ["Ga", 0.3333, 1.0, 0.1689], ["Ga", 0.1667, 0.1667, 0.1689], ["Ga", 0.3333, 0.5, 0.1689], ["Ga", 0.5, 0.8333, 0.1689], ["Ga", 0.5, 0.3333, 0.1689], ["Ga", 0.6667, 0.6667, 0.1689], ["Ga", 0.8333, 1.0, 0.1689], ["Ga", 0.6667, 0.1667, 0.1689], ["Ga", 0.8333, 0.5, 0.1689], ["Ga", 0.0, 0.8333, 0.1689], ["Ga", 1.0, 0.3333, 0.1689], ["N", 0.0, 0.5, 0.1828], ["N", 0.1667, 0.8333, 0.1828], ["N", 0.0, 0.0, 0.1828], ["N", 0.1667, 0.3333, 0.1828], ["N", 0.3333, 0.6667, 0.1828], ["N", 0.3333, 0.1667, 0.1828], ["N", 0.5, 0.5, 0.1828], ["N", 0.6667, 0.8333, 0.1828], ["N", 0.5, 0.0, 0.1828], ["N", 0.6667, 0.3333, 0.1828], ["N", 0.8333, 0.6667, 0.1828], ["N", 0.8333, 0.1667, 0.1828], ["Ga", 0.0, 0.5, 0.2252], ["Ga", 0.1667, 0.8333, 0.2252], ["Ga", 0.0, 0.0, 0.2252], ["Ga", 0.1667, 0.3333, 0.2252], ["Ga", 0.3333, 0.6667, 0.2252], ["Ga", 0.3333, 0.1667, 0.2252], ["Ga", 0.5, 0.5, 0.2252], ["Ga", 0.6667, 0.8333, 0.2252], ["Ga", 0.5, 0.0, 0.2252], ["Ga", 0.6667, 0.3333, 0.2252], ["Ga", 0.8333, 0.6667, 0.2252], ["Ga", 0.8333, 0.1667, 0.2252], ["N", 0.1667, 0.6667, 0.239], ["N", 0.3333, 1.0, 0.239], ["N", 0.1667, 0.1667, 0.239], ["N", 0.3333, 0.5, 0.239], ["N", 0.5, 0.8333, 0.239], ["N", 0.5, 0.3333, 0.239], ["N", 0.6667, 0.6667, 0.239], ["N", 0.8333, 1.0, 0.239], ["N", 0.6667, 0.1667, 0.239], ["N", 0.8333, 0.5, 0.239], ["N", 0.0, 0.8333, 0.239], ["N", 1.0, 0.3333, 0.239], ["H", 0.3333, 1.0, 0.2612], ["H", 0.1667, 0.1667, 0.2612], ["H", 0.3333, 0.5, 0.2612], ["H", 0.5, 0.8333, 0.2612], ["H", 0.6667, 0.6667, 0.2612], ["H", 0.6667, 0.1667, 0.2612], ["H", 0.8333, 0.5, 0.2612], ["H", 0.0, 0.8333, 0.2612], ["H", 1.0, 0.3333, 0.2612], ["O", 0.1943, 0.0161, 0.8171], ["O", 0.4876, 0.3062, 0.7289], ["Ga", 0.9109, 0.8191, 0.6722], ["O", 0.9651, 0.4588, 0.9595], ["Ga", 0.5029, 0.6714, 0.9431], ["Ga", 0.284, 0.28, 0.8736], ["O", 0.2358, 0.6845, 0.9047], ["O", 0.847, 0.6771, 0.8051], ["O", 0.5262, 0.6084, 0.7214], ["O", 0.7039, 0.8443, 0.6435], ["Ga", 0.0925, 0.9484, 0.7528], ["Ga", 0.0807, 0.6767, 0.8852], ["O", 0.839, 0.1381, 0.6473], ["Ga", 0.9831, 0.3043, 0.9452], ["Ti", 0.6677, 0.9559, 0.6647], ["O", 0.9215, 0.0994, 0.795], ["Ga", 0.6733, 0.863, 0.8887], ["Ti", 0.002, 0.9349, 0.876], ["O", 0.2704, 0.5748, 0.7826], ["Ga", 0.5377, 0.3911, 0.8203], ["O", 0.7475, 0.2967, 0.7463], ["Ti", 0.4632, 0.2789, 0.6782], ["Ga", 0.1981, 0.2875, 0.7179], ["O", 0.4033, 0.9294, 0.7983], ["Ti", 0.5327, 0.0312, 0.8841], ["Ti", 0.0657, 0.0854, 0.8181], ["O", 0.3324, 0.3282, 0.6877], ["O", 0.5208, 0.9741, 0.6474], ["O", 0.9842, 0.6843, 0.9172], ["Ga", 0.3356, 0.6258, 0.8811], ["Ga", 0.3064, 0.4812, 0.6679], ["O", 0.0385, 0.9955, 0.9624], ["O", 0.0519, 0.7987, 0.8619], ["O", 0.7569, 0.7739, 0.6946], ["O", 0.3764, 0.0933, 0.6916], ["O", 0.1834, 0.8338, 0.9596], ["O", 0.9345, 0.9197, 0.8381], ["Ti", 0.6684, 0.3987, 0.8811], ["Ga", 0.1796, 0.1452, 0.9391], ["O", 0.2457, 0.4317, 0.8728], ["O", 0.2374, 0.8628, 0.6454], ["O", 0.1911, 0.1212, 0.7347], ["Ga", 0.502, 0.4636, 0.7488], ["O", 0.1449, 0.3517, 0.6478], ["Ga", 0.8104, 0.4722, 0.6668], ["O", 0.3096, 0.277, 0.9131], ["O", 0.7481, 0.0086, 0.7006], ["O", 0.5089, 0.2305, 0.7996], ["O", 0.5961, 0.8342, 0.8055], ["O", 0.9514, 0.4469, 0.649], ["O", 0.6882, 0.0091, 0.7491], ["O", 0.6557, 0.8334, 0.9598], ["O", 0.1297, 0.2864, 0.9599], ["O", 0.5146, 0.8138, 0.6871], ["O", 0.4054, 0.2706, 0.8477], ["Ti", 0.8482, 0.5159, 0.9392], ["Ga", 0.2894, 0.5879, 0.7386], ["Ga", 0.2922, 0.4263, 0.7911], ["O", 0.4306, 0.9953, 0.8495], ["Ti", 0.3559, 0.8042, 0.6684], ["O", 0.4978, 0.9792, 0.9618], ["Ti", 0.6319, 0.8331, 0.7261], ["O", 0.3613, 0.6936, 0.8447], ["Ga", 0.362, 0.1135, 0.7318], ["O", 0.3178, 0.6467, 0.6472], ["O", 0.4971, 0.0762, 0.7469], ["O", 0.1313, 0.6213, 0.7452], ["O", 0.584, 0.4548, 0.9064], ["O", 0.6521, 0.4552, 0.6917], ["O", 0.5972, 0.2145, 0.8841], ["Ga", 0.4797, 0.3582, 0.9381], ["O", 0.113, 0.1273, 0.8629], ["O", 0.3352, 0.1679, 0.646], ["Ga", 0.8949, 0.2468, 0.8089], ["O", 0.6374, 0.3326, 0.6481], ["O", 0.2338, 0.4925, 0.703], ["O", 0.8217, 0.4369, 0.9051], ["O", 0.4401, 0.7748, 0.7425], ["Ga", 0.0288, 0.8395, 0.9412], ["O", 0.1137, 0.7264, 0.8044], ["Ti", 0.0736, 0.712, 0.7189], ["O", 0.986, 0.2898, 0.9074], ["Ti", 0.4776, 0.858, 0.828], ["O", 0.4891, 0.5128, 0.9594], ["O", 0.0234, 0.2271, 0.7017], ["O", 0.4906, 0.5248, 0.6527], ["Ti", 0.0157, 0.8019, 0.8185], ["O", 0.3519, 0.6857, 0.9584], ["O", 0.0418, 0.5212, 0.8646], ["Ga", 0.321, 0.8216, 0.9376], ["O", 0.5066, 0.6989, 0.9034], ["O", 0.6856, 0.4662, 0.8447], ["O", 0.4789, 0.4692, 0.7914], ["O", 0.9586, 0.4055, 0.7897], ["O", 0.8223, 0.1571, 0.9624], ["O", 0.8312, 0.8595, 0.893], ["Ga", 0.7381, 0.9718, 0.7857], ["O", 0.0298, 0.9734, 0.6484], ["Ga", 0.6092, 0.6007, 0.6866], ["Ga", 0.1022, 0.5762, 0.7867], ["Ti", 0.9612, 0.2872, 0.6716], ["O", 0.9635, 0.7625, 0.7424], ["O", 0.0006, 0.9268, 0.7859], ["O", 0.6656, 0.3864, 0.9587], ["Ti", 0.0436, 0.3642, 0.8722], ["O", 0.1076, 0.9846, 0.9125], ["O", 0.6039, 0.9261, 0.8604], ["O", 0.813, 0.2841, 0.692], ["O", 0.9347, 0.2392, 0.8465], ["Ga", 0.3858, 0.8919, 0.7601], ["O", 0.706, 0.1301, 0.8007], ["O", 0.7318, 0.8157, 0.7567], ["O", 0.6973, 0.5335, 0.7539], ["O", 0.8676, 0.6824, 0.961], ["O", 0.0739, 0.8641, 0.6925], ["O", 0.9093, 0.5569, 0.7042], ["Ga", 0.6639, 0.0042, 0.9478], ["O", 0.183, 0.2716, 0.8106], ["O", 0.8444, 0.6513, 0.6494], ["O", 0.6716, 0.0082, 0.9094], ["O", 0.2364, 0.7539, 0.6969], ["O", 0.2985, 0.4067, 0.7491], ["O", 0.2374, 0.911, 0.7437], ["Ga", 0.6184, 0.1885, 0.7762], ["Ga", 0.2073, 0.9939, 0.666], ["Ga", 0.3777, 0.0833, 0.8236], ["O", 0.3966, 0.9557, 0.9096], ["Ga", 0.7443, 0.4422, 0.7273], ["O", 0.3489, 0.2012, 0.961], ["Ga", 0.7578, 0.1598, 0.7233], ["Ga", 0.8144, 0.7139, 0.7688]]}, "structure_after_r2scan": {"lattice_angstrom": [[9.567, 5.524, 0.0], [-9.567, 5.524, 0.0], [0.0, 0.0, 46.137]], "sites_fractional": [["Ga", 0.9963, 0.4953, 0.6088], ["Ga", 0.1745, 0.8358, 0.6076], ["Ga", 0.0032, 0.9979, 0.6092], ["Ga", 0.1629, 0.332, 0.609], ["Ga", 0.3318, 0.6628, 0.6071], ["Ga", 0.336, 0.1709, 0.6069], ["Ga", 0.5033, 0.5043, 0.611], ["Ga", 0.671, 0.8335, 0.6051], ["Ga", 0.5013, 0.9997, 0.6077], ["Ga", 0.6618, 0.3311, 0.6089], ["Ga", 0.8372, 0.6654, 0.6088], ["Ga", 0.8353, 0.1646, 0.6067], ["N", 0.1643, 0.663, 0.5948], ["N", 0.3388, 0.0047, 0.5932], ["N", 0.1656, 0.1674, 0.5948], ["N", 0.3345, 0.497, 0.5954], ["N", 0.4995, 0.8305, 0.5938], ["N", 0.5004, 0.3393, 0.5943], ["N", 0.6691, 0.6638, 0.5948], ["N", 0.84, 0.0011, 0.5931], ["N", 0.6679, 0.1668, 0.5946], ["N", 0.8317, 0.4973, 0.5946], ["N", 0.0039, 0.8315, 0.5946], ["N", 0.9997, 0.3328, 0.5937], ["Ga", 0.1657, 0.6659, 0.5521], ["Ga", 0.3343, 0.0009, 0.5514], ["Ga", 0.1659, 0.1667, 0.5523], ["Ga", 0.3339, 0.499, 0.5524], ["Ga", 0.4996, 0.8332, 0.5516], ["Ga", 0.5003, 0.3348, 0.5522], ["Ga", 0.6667, 0.6649, 0.5521], ["Ga", 0.8353, 0.0008, 0.5513], ["Ga", 0.6667, 0.1671, 0.5521], ["Ga", 0.8331, 0.4997, 0.5523], ["Ga", 0.0003, 0.8331, 0.5522], ["Ga", 0.0003, 0.3336, 0.5518], ["N", 0.0, 0.5, 0.538], ["N", 0.1667, 0.8333, 0.538], ["N", 0.0, 0.0, 0.538], ["N", 0.1667, 0.3333, 0.538], ["N", 0.3333, 0.6667, 0.538], ["N", 0.3333, 0.1667, 0.538], ["N", 0.5, 0.5, 0.538], ["N", 0.6667, 0.8333, 0.538], ["N", 0.5, 0.0, 0.538], ["N", 0.6667, 0.3333, 0.538], ["N", 0.8333, 0.6667, 0.538], ["N", 0.8333, 0.1667, 0.538], ["Ga", 0.0, 0.5, 0.4955], ["Ga", 0.1667, 0.8333, 0.4955], ["Ga", 0.0, 0.0, 0.4955], ["Ga", 0.1667, 0.3333, 0.4955], ["Ga", 0.3333, 0.6667, 0.4955], ["Ga", 0.3333, 0.1667, 0.4955], ["Ga", 0.5, 0.5, 0.4955], ["Ga", 0.6667, 0.8333, 0.4955], ["Ga", 0.5, 0.0, 0.4955], ["Ga", 0.6667, 0.3333, 0.4955], ["Ga", 0.8333, 0.6667, 0.4955], ["Ga", 0.8333, 0.1667, 0.4955], ["N", 0.1667, 0.6667, 0.4817], ["N", 0.3333, 1.0, 0.4817], ["N", 0.1667, 0.1667, 0.4817], ["N", 0.3333, 0.5, 0.4817], ["N", 0.5, 0.8333, 0.4817], ["N", 0.5, 0.3333, 0.4817], ["N", 0.6667, 0.6667, 0.4817], ["N", 0.8333, 1.0, 0.4817], ["N", 0.6667, 0.1667, 0.4817], ["N", 0.8333, 0.5, 0.4817], ["N", 0.0, 0.8333, 0.4817], ["N", 1.0, 0.3333, 0.4817], ["Ga", 0.1667, 0.6667, 0.4393], ["Ga", 0.3333, 1.0, 0.4393], ["Ga", 0.1667, 0.1667, 0.4393], ["Ga", 0.3333, 0.5, 0.4393], ["Ga", 0.5, 0.8333, 0.4393], ["Ga", 0.5, 0.3333, 0.4393], ["Ga", 0.6667, 0.6667, 0.4393], ["Ga", 0.8333, 1.0, 0.4393], ["Ga", 0.6667, 0.1667, 0.4393], ["Ga", 0.8333, 0.5, 0.4393], ["Ga", 0.0, 0.8333, 0.4393], ["Ga", 1.0, 0.3333, 0.4393], ["N", 0.0, 0.5, 0.4254], ["N", 0.1667, 0.8333, 0.4254], ["N", 0.0, 0.0, 0.4254], ["N", 0.1667, 0.3333, 0.4254], ["N", 0.3333, 0.6667, 0.4254], ["N", 0.3333, 0.1667, 0.4254], ["N", 0.5, 0.5, 0.4254], ["N", 0.6667, 0.8333, 0.4254], ["N", 0.5, 0.0, 0.4254], ["N", 0.6667, 0.3333, 0.4254], ["N", 0.8333, 0.6667, 0.4254], ["N", 0.8333, 0.1667, 0.4254], ["Ga", 0.0, 0.5, 0.383], ["Ga", 0.1667, 0.8333, 0.383], ["Ga", 0.0, 0.0, 0.383], ["Ga", 0.1667, 0.3333, 0.383], ["Ga", 0.3333, 0.6667, 0.383], ["Ga", 0.3333, 0.1667, 0.383], ["Ga", 0.5, 0.5, 0.383], ["Ga", 0.6667, 0.8333, 0.383], ["Ga", 0.5, 0.0, 0.383], ["Ga", 0.6667, 0.3333, 0.383], ["Ga", 0.8333, 0.6667, 0.383], ["Ga", 0.8333, 0.1667, 0.383], ["N", 0.1667, 0.6667, 0.3691], ["N", 0.3333, 1.0, 0.3691], ["N", 0.1667, 0.1667, 0.3691], ["N", 0.3333, 0.5, 0.3691], ["N", 0.5, 0.8333, 0.3691], ["N", 0.5, 0.3333, 0.3691], ["N", 0.6667, 0.6667, 0.3691], ["N", 0.8333, 1.0, 0.3691], ["N", 0.6667, 0.1667, 0.3691], ["N", 0.8333, 0.5, 0.3691], ["N", 0.0, 0.8333, 0.3691], ["N", 1.0, 0.3333, 0.3691], ["H", 0.3333, 1.0, 0.347], ["H", 0.1667, 0.1667, 0.347], ["H", 0.3333, 0.5, 0.347], ["H", 0.5, 0.8333, 0.347], ["H", 0.6667, 0.6667, 0.347], ["H", 0.6667, 0.1667, 0.347], ["H", 0.8333, 0.5, 0.347], ["H", 0.0, 0.8333, 0.347], ["H", 1.0, 0.3333, 0.347], ["Ga", 0.9929, 0.4979, 0.9981], ["Ga", 0.1672, 0.8345, 0.9993], ["Ga", 0.0032, 0.0008, 0.0009], ["Ga", 0.1634, 0.3283, 0.9989], ["Ga", 0.3323, 0.6686, 0.999], ["Ga", 0.3348, 0.1702, 0.001], ["Ga", 0.4982, 0.5014, 0.0004], ["Ga", 0.666, 0.8332, 0.0008], ["Ga", 0.4965, 0.9989, 0.0011], ["Ga", 0.665, 0.3385, 0.9983], ["Ga", 0.8348, 0.6687, 0.9995], ["Ga", 0.8311, 0.1667, 0.0025], ["N", 0.1635, 0.6643, 0.0123], ["N", 0.3316, 0.001, 0.014], ["N", 0.1674, 0.1682, 0.0149], ["N", 0.329, 0.4996, 0.0127], ["N", 0.4987, 0.832, 0.0148], ["N", 0.5009, 0.3376, 0.0144], ["N", 0.6668, 0.6674, 0.0135], ["N", 0.8337, 0.9991, 0.014], ["N", 0.6634, 0.1699, 0.0136], ["N", 0.8318, 0.501, 0.0138], ["N", 0.0015, 0.8329, 0.0143], ["N", 0.9998, 0.3351, 0.0135], ["Ga", 0.1659, 0.666, 0.0553], ["Ga", 0.3327, 0.0, 0.0562], ["Ga", 0.1669, 0.1673, 0.0565], ["Ga", 0.3323, 0.4998, 0.0556], ["Ga", 0.4996, 0.8328, 0.0565], ["Ga", 0.5007, 0.3341, 0.0562], ["Ga", 0.6671, 0.6666, 0.056], ["Ga", 0.8336, 0.9994, 0.0564], ["Ga", 0.6657, 0.1678, 0.0561], ["Ga", 0.8332, 0.5, 0.0557], ["Ga", 0.0004, 0.833, 0.0562], ["Ga", 0.0009, 0.3346, 0.0559], ["N", 0.0, 0.5, 0.0702], ["N", 0.1667, 0.8333, 0.0702], ["N", 0.0, 0.0, 0.0702], ["N", 0.1667, 0.3333, 0.0702], ["N", 0.3333, 0.6667, 0.0702], ["N", 0.3333, 0.1667, 0.0702], ["N", 0.5, 0.5, 0.0702], ["N", 0.6667, 0.8333, 0.0702], ["N", 0.5, 0.0, 0.0702], ["N", 0.6667, 0.3333, 0.0702], ["N", 0.8333, 0.6667, 0.0702], ["N", 0.8333, 0.1667, 0.0702], ["Ga", 0.0, 0.5, 0.1126], ["Ga", 0.1667, 0.8333, 0.1126], ["Ga", 0.0, 0.0, 0.1126], ["Ga", 0.1667, 0.3333, 0.1126], ["Ga", 0.3333, 0.6667, 0.1126], ["Ga", 0.3333, 0.1667, 0.1126], ["Ga", 0.5, 0.5, 0.1126], ["Ga", 0.6667, 0.8333, 0.1126], ["Ga", 0.5, 0.0, 0.1126], ["Ga", 0.6667, 0.3333, 0.1126], ["Ga", 0.8333, 0.6667, 0.1126], ["Ga", 0.8333, 0.1667, 0.1126], ["N", 0.1667, 0.6667, 0.1265], ["N", 0.3333, 1.0, 0.1265], ["N", 0.1667, 0.1667, 0.1265], ["N", 0.3333, 0.5, 0.1265], ["N", 0.5, 0.8333, 0.1265], ["N", 0.5, 0.3333, 0.1265], ["N", 0.6667, 0.6667, 0.1265], ["N", 0.8333, 1.0, 0.1265], ["N", 0.6667, 0.1667, 0.1265], ["N", 0.8333, 0.5, 0.1265], ["N", 0.0, 0.8333, 0.1265], ["N", 1.0, 0.3333, 0.1265], ["Ga", 0.1667, 0.6667, 0.1689], ["Ga", 0.3333, 1.0, 0.1689], ["Ga", 0.1667, 0.1667, 0.1689], ["Ga", 0.3333, 0.5, 0.1689], ["Ga", 0.5, 0.8333, 0.1689], ["Ga", 0.5, 0.3333, 0.1689], ["Ga", 0.6667, 0.6667, 0.1689], ["Ga", 0.8333, 1.0, 0.1689], ["Ga", 0.6667, 0.1667, 0.1689], ["Ga", 0.8333, 0.5, 0.1689], ["Ga", 0.0, 0.8333, 0.1689], ["Ga", 1.0, 0.3333, 0.1689], ["N", 0.0, 0.5, 0.1828], ["N", 0.1667, 0.8333, 0.1828], ["N", 0.0, 0.0, 0.1828], ["N", 0.1667, 0.3333, 0.1828], ["N", 0.3333, 0.6667, 0.1828], ["N", 0.3333, 0.1667, 0.1828], ["N", 0.5, 0.5, 0.1828], ["N", 0.6667, 0.8333, 0.1828], ["N", 0.5, 0.0, 0.1828], ["N", 0.6667, 0.3333, 0.1828], ["N", 0.8333, 0.6667, 0.1828], ["N", 0.8333, 0.1667, 0.1828], ["Ga", 0.0, 0.5, 0.2252], ["Ga", 0.1667, 0.8333, 0.2252], ["Ga", 0.0, 0.0, 0.2252], ["Ga", 0.1667, 0.3333, 0.2252], ["Ga", 0.3333, 0.6667, 0.2252], ["Ga", 0.3333, 0.1667, 0.2252], ["Ga", 0.5, 0.5, 0.2252], ["Ga", 0.6667, 0.8333, 0.2252], ["Ga", 0.5, 0.0, 0.2252], ["Ga", 0.6667, 0.3333, 0.2252], ["Ga", 0.8333, 0.6667, 0.2252], ["Ga", 0.8333, 0.1667, 0.2252], ["N", 0.1667, 0.6667, 0.239], ["N", 0.3333, 1.0, 0.239], ["N", 0.1667, 0.1667, 0.239], ["N", 0.3333, 0.5, 0.239], ["N", 0.5, 0.8333, 0.239], ["N", 0.5, 0.3333, 0.239], ["N", 0.6667, 0.6667, 0.239], ["N", 0.8333, 1.0, 0.239], ["N", 0.6667, 0.1667, 0.239], ["N", 0.8333, 0.5, 0.239], ["N", 0.0, 0.8333, 0.239], ["N", 1.0, 0.3333, 0.239], ["H", 0.3333, 1.0, 0.2612], ["H", 0.1667, 0.1667, 0.2612], ["H", 0.3333, 0.5, 0.2612], ["H", 0.5, 0.8333, 0.2612], ["H", 0.6667, 0.6667, 0.2612], ["H", 0.6667, 0.1667, 0.2612], ["H", 0.8333, 0.5, 0.2612], ["H", 0.0, 0.8333, 0.2612], ["H", 1.0, 0.3333, 0.2612], ["O", 0.2126, 0.0341, 0.8192], ["O", 0.4837, 0.3111, 0.7275], ["Ga", 0.9136, 0.8253, 0.672], ["O", 0.9508, 0.4581, 0.9583], ["Ga", 0.5015, 0.6737, 0.9434], ["Ga", 0.2956, 0.305, 0.8754], ["O", 0.2375, 0.6968, 0.9043], ["O", 0.8504, 0.695, 0.8056], ["O", 0.5279, 0.612, 0.7218], ["O", 0.7118, 0.8544, 0.6437], ["Ga", 0.0919, 0.9585, 0.7528], ["Ga", 0.0792, 0.6854, 0.8849], ["O", 0.8413, 0.1498, 0.6472], ["Ga", 0.9772, 0.3117, 0.9453], ["Ti", 0.6689, 0.9616, 0.6651], ["O", 0.9425, 0.125, 0.7959], ["Ga", 0.6797, 0.8674, 0.8896], ["Ti", 0.0154, 0.9519, 0.8769], ["O", 0.2891, 0.5951, 0.783], ["Ga", 0.546, 0.3937, 0.8207], ["O", 0.7624, 0.3049, 0.7452], ["Ti", 0.4602, 0.2888, 0.6795], ["Ga", 0.1907, 0.2972, 0.7197], ["O", 0.4099, 0.9206, 0.7965], ["Ti", 0.5351, 0.0327, 0.8833], ["Ti", 0.0857, 0.1063, 0.8193], ["O", 0.3222, 0.3302, 0.6885], ["O", 0.5217, 0.9804, 0.6475], ["O", 0.9717, 0.6885, 0.9151], ["Ga", 0.3371, 0.6348, 0.8817], ["Ga", 0.3062, 0.4853, 0.6687], ["O", 0.0378, 0.9979, 0.9622], ["O", 0.0587, 0.8144, 0.8618], ["O", 0.7611, 0.7806, 0.6946], ["O", 0.3753, 0.1012, 0.6919], ["O", 0.1795, 0.8349, 0.9589], ["O", 0.9492, 0.9433, 0.8386], ["Ti", 0.6655, 0.3991, 0.878], ["Ga", 0.1839, 0.1542, 0.9396], ["O", 0.2399, 0.4413, 0.8769], ["O", 0.2376, 0.8664, 0.6456], ["O", 0.1871, 0.1294, 0.7341], ["Ga", 0.5056, 0.4676, 0.7487], ["O", 0.1422, 0.3542, 0.6488], ["Ga", 0.8114, 0.479, 0.667], ["O", 0.3267, 0.2907, 0.9144], ["O", 0.7538, 0.0184, 0.7001], ["O", 0.5108, 0.228, 0.8005], ["O", 0.6188, 0.8488, 0.8047], ["O", 0.9551, 0.4562, 0.6484], ["O", 0.7183, 0.03, 0.7494], ["O", 0.6536, 0.8359, 0.9599], ["O", 0.1253, 0.2886, 0.9594], ["O", 0.5198, 0.8185, 0.6861], ["O", 0.4606, 0.3603, 0.8569], ["Ti", 0.8143, 0.5158, 0.9329], ["Ga", 0.3037, 0.6008, 0.739], ["Ga", 0.3058, 0.4437, 0.7923], ["O", 0.4337, 0.9837, 0.848], ["Ti", 0.3602, 0.8106, 0.6683], ["O", 0.4939, 0.9793, 0.9616], ["Ti", 0.6477, 0.8486, 0.7268], ["O", 0.3784, 0.6879, 0.844], ["Ga", 0.3617, 0.1204, 0.732], ["O", 0.3175, 0.6488, 0.6476], ["O", 0.5002, 0.0872, 0.7478], ["O", 0.1496, 0.6437, 0.7458], ["O", 0.636, 0.4812, 0.9129], ["O", 0.6561, 0.4627, 0.6923], ["O", 0.5913, 0.2154, 0.8821], ["Ga", 0.4883, 0.3631, 0.9395], ["O", 0.134, 0.145, 0.8637], ["O", 0.3363, 0.1752, 0.6464], ["Ga", 0.9115, 0.2702, 0.8096], ["O", 0.6408, 0.3428, 0.648], ["O", 0.2365, 0.5012, 0.7038], ["O", 0.827, 0.4372, 0.8999], ["O", 0.455, 0.7899, 0.7414], ["Ga", 0.0234, 0.841, 0.9409], ["O", 0.1203, 0.7443, 0.8045], ["Ti", 0.0816, 0.7254, 0.7193], ["O", 0.979, 0.2904, 0.9075], ["Ti", 0.4914, 0.8542, 0.8281], ["O", 0.4908, 0.5168, 0.9598], ["O", 0.0053, 0.2481, 0.7083], ["O", 0.4911, 0.5257, 0.6535], ["Ti", 0.0207, 0.8193, 0.8188], ["O", 0.3503, 0.688, 0.9581], ["O", 0.0559, 0.5408, 0.8627], ["Ga", 0.3219, 0.8289, 0.9375], ["O", 0.5096, 0.7038, 0.9037], ["O", 0.7105, 0.4549, 0.841], ["O", 0.4889, 0.4726, 0.7909], ["O", 0.9822, 0.424, 0.7886], ["O", 0.8197, 0.1564, 0.9624], ["O", 0.8421, 0.8725, 0.8934], ["Ga", 0.7578, 0.9996, 0.7874], ["O", 0.0325, 0.9787, 0.6483], ["Ga", 0.6126, 0.6081, 0.6873], ["Ga", 0.1208, 0.5988, 0.7873], ["Ti", 0.9577, 0.3022, 0.6703], ["O", 0.9693, 0.7699, 0.7436], ["O", 0.0178, 0.9497, 0.7873], ["O", 0.6558, 0.3754, 0.9592], ["Ti", 0.041, 0.378, 0.8737], ["O", 0.1162, 0.9959, 0.913], ["O", 0.6134, 0.9282, 0.8602], ["O", 0.8145, 0.299, 0.6903], ["O", 0.9413, 0.2527, 0.8472], ["Ga", 0.3907, 0.8996, 0.7577], ["O", 0.7212, 0.1503, 0.8008], ["O", 0.7416, 0.819, 0.7549], ["O", 0.7016, 0.5317, 0.7536], ["O", 0.8613, 0.6822, 0.9601], ["O", 0.0763, 0.8705, 0.6926], ["O", 0.9195, 0.5683, 0.7041], ["Ga", 0.6615, 0.0062, 0.9478], ["O", 0.2055, 0.2965, 0.8145], ["O", 0.8475, 0.6576, 0.6494], ["O", 0.6708, 0.0109, 0.9093], ["O", 0.2493, 0.7726, 0.6978], ["O", 0.3012, 0.4147, 0.7503], ["O", 0.2407, 0.9245, 0.7439], ["Ga", 0.6312, 0.2012, 0.775], ["Ga", 0.2113, 0.0004, 0.6663], ["Ga", 0.3821, 0.0518, 0.8174], ["O", 0.4013, 0.9636, 0.909], ["Ga", 0.757, 0.449, 0.7266], ["O", 0.3472, 0.2045, 0.962], ["Ga", 0.8133, 0.1856, 0.7238], ["Ga", 0.8134, 0.7108, 0.7685]]}, "definitions": "The barrier for holes is the channel's valence edge less the insulator's, and that for electrons is the insulator's conduction edge less the channel's. By our own rule, the glass's valence edge passes over one filled level for every 20 anions, which in oxides usually puts it 0.2 to 0.7 eV under the highest, and with nitrogen can put it further. Its conduction edge passes over up to as many empty levels that are spread over fewer than ten atoms.", "run_times": ["r²SCAN and HSE06 on the channel's crystal (4 atoms): 11 s on 16 vCPUs (Intel Xeon).", "melt, quench and vibrations of the glass with PET-MAD, 6 runs (114 atoms): 1,312 to 3,942 s each on 4 vCPUs (AMD EPYC, Intel Xeon).", "r²SCAN relaxation of the glass in the DFT code, 6 runs (114 atoms): 257 to 960 s each on 16 vCPUs (AMD EPYC, Intel Xeon).", "levels of the glass in the DFT code, once with HSE06 and twice with dielectric-dependent PBE0, 6 runs (114 atoms): 387 to 901 s each on 16 vCPUs (AMD EPYC, Intel Xeon).", "melt and quench of the insulator on the channel with PET-MAD, 10 runs (299 atoms): 1,217 to 10,978 s each on 16 vCPUs (AMD EPYC).", "r²SCAN relaxation of the stack in the DFT code, 10 runs (389 atoms): 311 to 1,018 s each on 16 vCPUs (AMD EPYC, Intel Xeon)."]}